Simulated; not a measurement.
{"formula": "Cs2RbSiF7", "space_group": "Cmmm", "property": "spin–orbit splittings at the band edges", "method": {"name": "r²SCAN with spin–orbit coupling", "program": "dft", "known_error": "In our tests on 11 semiconductors with no atom heavier than tellurium, r²SCAN's split-off energies were typically 5% under the measured ones (in Carrier and Wei, arXiv:cond-mat/0403409), while its gaps are usually too narrow, and its spin splittings have had only one test against measurement (Sakano et al., arXiv:1205.3005)."}, "notes": ["The bands, and so the gap, were made self-consistent with spin–orbit coupling, with no atom moved.", "The crystal has an inversion, which with time reversal keeps every level twofold, so no band's spins are split.", "The remaining notes are on the crystal's structure and ground state.", "The gap of a halide in r²SCAN is typically 25 to 35% too narrow, by our tests."], "structure": {"cell": {"a": 11.428, "b": 11.654, "c": 6.024}, "sites": [["Cs", "4e", 0.25, 0.25, 0], ["Cs", "4j", 0, 0.1936, 0.5], ["Rb", "4h", 0.3062, 0, 0.5], ["Si", "2a", 0, 0, 0], ["Si", "2b", 0.5, 0, 0], ["F", "4f", 0.25, 0.25, 0.5], ["F", "4g", 0.3518, 0, 0], ["F", "4i", 0, 0.1452, 0], ["F", "8n", 0, 0.3977, 0.2012], ["F", "8o", 0.1053, 0, 0.2001]], "relaxed_in": "r²SCAN", "starting_structure": "a calculated one from the Materials Project"}, "values": {"r²SCAN_gap_without_the_coupling_eV": 6.6, "r²SCAN_gap_with_the_coupling_eV": 6.59, "valence_top_at": "Γ", "conduction_bottom_at": "Γ", "valence_spin_splitting_meV": 0, "valence_spin_splitting_coefficient_α_eV_Å": 0, "conduction_spin_splitting_meV": 0, "conduction_spin_splitting_coefficient_α_eV_Å": 0}, "ground_state": {"method": "r²SCAN", "program": "dft", "energy_above_hull_meV_per_atom": 5, "magnetic_order": "none"}, "notes_on_the_results": {"notes": ["Without the coupling, neither edge is a threefold level that lies clear of the other bands, so no split-off energy is given."]}, "run_times": {"this_property": ["r²SCAN+SOC single point with band energies (22 atoms, 24 k-points, with a search for the band edges over many further k-points): 11 s on 16 vCPUs (AMD EPYC)."]}}